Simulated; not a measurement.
{"formula": "SrCo2F6", "space_group": "P-31m", "property": "orbital make-up of the electronic states", "method": {"name": "r²SCAN+U (U = 2.3 eV on Co), with Löwdin's projections of the states", "program": "our DFT code", "known_error": "In our tests on eleven compounds of Cr to Ni, VASP's U, which acts on other orbitals than our DFT code's, gave the d states 1 to 9 points more of the valence edge, in one made the lowest empty state another band's, and moved the d states' centre up by up to 0.4 eV and the anion's p down by up to 0.6 in the five where those were compared, while another choice of orbitals often changes a share by 10 to 60% of itself."}, "notes": ["Our DFT code projects the states on free atoms' orbitals, made orthogonal by Löwdin's method, and our own script averages over energy, so counts and shares are approximate.", "A shell's centre is the mean energy of the middle 80% of its filled states, over all its element's atoms, and its marks are the means around their 10% and 90% points. Its count includes its share of the bonds, so a formally empty shell has one too.", "What a shell has below the lowest energy that is counted, as in the 2s bands of N, O and F, is left out, so its count can be short.", "Energies are from the valence-band top, and states are counted down to −12 eV. A shell may have gaps between its marks, so its centre is a mean and needn't be a level. Weight in a distant band can pull a mark far out, and the centre too.", "The U lowers the filled states of the shell that it acts on and raises the empty ones, so these figures depend on its size.", "The shares of the highest filled and the lowest empty state are means over any states that are degenerate with them. Those within 0.3 eV can differ, since a flatter band nearby can outweigh that state.", "The rest of the states lies in shells that aren't named, such as most elements' outer s, or in no orbital, as between the atoms. Most metals' empty p shells aren't projected on, so their neighbours' counts and shares take in part of that weight.", "The empty d shell of Sr is projected on for the shares, and not for the counts.", "The d shell of Sr is wide enough to take in part of the neighbours' states, so its weight in the filled states can be too high.", "The remaining notes are on the crystal's structure and ground state.", "In our tests on five chlorides and bromides, the gap in r²SCAN with a U was up to 1.5 eV too narrow. We have tested no fluoride, whose gap may be several eV too narrow.", "r²SCAN+U can choose the wrong magnetic order, or give one to a crystal that really has none."], "caution": "The crystal's structure or ground state is in some doubt; see the notes after the results.", "values": {"filled_shells": {"Co 3d": {"electrons_per_atom": 7.1, "centre_eV": -2.13, "lower_mark_eV": -5.4, "upper_mark_eV": -0.1}, "F 2p": {"electrons_per_atom": 5.8, "centre_eV": -3.91, "lower_mark_eV": -5.4, "upper_mark_eV": -2.2}}, "shares_within_0.3_eV_of_the_valence_band_top_percent": {"Co 3d": 89, "F 2p": 11}, "shares_within_0.3_eV_of_the_conduction_band_bottom_percent": {"Co 3d": 96, "F 2p": 3, "the rest": 1}, "shares_of_the_highest_filled_state_percent": {"Co 3d": 86, "F 2p": 14}, "shares_of_the_lowest_empty_state_percent": {"Co 3d": 93, "F 2p": 2, "the rest": 5}, "other_spins_edge_below_the_valence_band_top_eV": 0.69, "other_spins_edge_above_the_conduction_band_bottom_eV": 0.37, "top_and_bottom_have_opposite_spins": false}, "structure": {"cell": {"a": 5.37, "c": 5.166}, "sites": [["Sr", "1a", 0, 0, 0], ["Co", "2d", "1/3", "2/3", 0.5], ["F", "6k", 0.358, 0, 0.2881]], "relaxed_in": "r²SCAN+U (U = 2.3 eV on Co)", "starting_structure": "a calculated one from the Alexandria database"}, "ground_state": {"method": "r²SCAN+U", "program": "our DFT code", "energy_above_hull_meV_per_atom": 27, "magnetic_order": "ferromagnetic", "kind_of_order_is_decided_in_this_method": false}, "notes_on_the_results": {"notes": ["The remaining notes are on the crystal's structure and ground state.", "The magnetic order is undecided, since the lowest states are too close to rank with confidence.", "The electrons with a U may settle in several states, and this is the lowest that a search found in this cell."]}, "run_times": {"this_property": ["Our DFT code, r²SCAN+U single point with density of states, 2 runs (9 atoms, 180 k-points, 1,584-point k-mesh for the density of states, spin-polarised): 20 s each on 16 vCPUs (AMD EPYC).", "Of these, the runs added for the analysis of the shells (methods run: r²SCAN+U) used 5.3 vCPU-minutes.", "Of these, the runs added for the analysis of the band edges (methods run: r²SCAN+U) used 5.3 vCPU-minutes.", "A calculation may also rest on runs that weren't added for it."]}}